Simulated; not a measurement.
{"formula": "LaCoGe3", "space_group": "I4mm", "property": "electron–phonon coupling and superconductivity", "method": {"name": "Harmonic phonons and their coupling to the electrons by linear response in r²SCAN, without spin–orbit coupling, and then the isotropic Eliashberg equations, with an assumed μ* of 0.13, the conventional value (arXiv:cond-mat/9604124), which we take at the phonons' root mean square energy", "program": "dft", "known_error": "In our tests on 39 superconductors it gave 0.3 to 5.5 times the measured transition temperature, and typically 1.3 times, on 20 its λ was typically 1.5 times the value inferred from experiment, and a few metals that hardly superconduct, or don't, got transitions of up to 12 K."}, "notes": ["The mesh of phonons stands for a supercell 12 Å wide. The electrons' smearing of 0.4 eV, with which the phonons were calculated, can hide a weak charge-density wave. For the sums over the Fermi surface, the phonons and their coupling were interpolated onto a much denser mesh.", "A transition temperature of zero means that none was found down to 0.1 K."], "caution": "Some of these results are doubtful; see the notes after them.", "structure": {"cell": {"a": 4.342, "c": 9.855}, "sites": [["La", "2a", 0, 0, 0], ["Co", "2a", 0, 0, 0.3341], ["Ge", "2a", 0, 0, 0.5667], ["Ge", "4b", 0, 0.5, 0.2415]], "relaxed_in": "r²SCAN", "starting_structure": "a measured one from the Crystallography Open Database"}, "values": {"electron_phonon_coupling_lambda": 0.27, "lambda_by_the_element_that_moves": {"La": 0.06, "Co": 0.04, "Ge": 0.17}, "three_lowest_branches_share_of_lambda_percent": 20, "most_strongly_coupled_share_of_the_zone_that_gives_half_of_lambda_percent": 37, "superconducting_temperature_K": 0.0, "superconducting_temperature_at_other_mu_star_K": {"0.10": 0, "0.16": 0}, "superconducting_temperature_anisotropic_K": 0.0, "sommerfeld_coefficient_with_phonon_enhancement_mJ_per_K2_per_mol_of_formula_units": 5.2, "states_of_both_spins_at_fermi_level_per_eV_per_atom": 0.35, "plasma_energy_eV": 3.5, "root_mean_square_fermi_speed_1e6_m_per_s": 0.5, "coupling_weighted_logarithmic_mean_phonon_energy_meV": 17, "coupling_weighted_root_mean_square_phonon_energy_meV": 20, "lambda_times_mean_square_phonon_energy_meV2": 110, "phonon_energy_below_which_half_of_lambda_lies_meV": 18, "highest_phonon_energy_meV": 35}, "measured": ["The measured Sommerfeld coefficient is 4.4 mJ/K² per mole of formula units (quoted by Kawai, thesis, 2008).", "A measured coefficient includes the enhancement of the electrons' mass by phonons and by spin fluctuations.", "Measured: Sommerfeld coefficient 0.88 mJ/(K²·mol of atoms)."], "ground_state": {"method": "r²SCAN", "program": "dft", "energy_above_hull_meV_per_atom": 0, "magnetic_order": "none"}, "notes_on_the_results": {"notes": ["With an eighth of the points on the mesh for the Fermi surface, λ comes out 4% higher. The full mesh's density of states is within 3% of the converged one. The phonons' own mesh wasn't refined. At q = (0.5, 0, 0.5) in the reciprocal axes of the cell that is given, where a distortion would double the primitive cell, the phonons are merely interpolated, so an instability there could be missed."]}, "run_times": {"this_property": ["r²SCAN single point, 2 runs (5 atoms): 8 s (128 k-points) and 17 s (972 k-points) on 4 vCPUs (AMD EPYC).", "r²SCAN relaxation (5 atoms, 400 k-points, 3 steps): 12 s on 4 vCPUs (AMD EPYC).", "r²SCAN DFPT electron–phonon coupling with its ground state, Boltzmann resistivity and Eliashberg equations (5 atoms, 432 k-points, 16-point q-mesh, 8,192-point fine k- and q-mesh): 60 min on 16 vCPUs (AMD EPYC).", "Together these used 16 vCPU-hours."]}}